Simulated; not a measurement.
{"formula": "Mg3AgAu2", "space_group": "P4/mmm", "property": "electric field gradients and quadrupole couplings", "method": {"name": "r²SCAN", "program": "dft", "known_error": "These runs use's own PAW data, which differ from the ground state's."}, "notes": ["The gradients are for atoms at rest. Vzz is the tensor's principal value of largest size. A coupling is the size of eQVzz/h, for the isotope's tabulated quadrupole moment Q (Stone, IAEA, INDC(NDS)-0833, 2021). A site's number counts its element's sites in the structure's order.", "Spin–orbit coupling is left out, which can move the gradients at and beside Au. In our tests it moved some heavy elements' by next to nothing, and Bi's in Bi₂Se₃ by over half."], "caution": "Some of these results are doubtful; see the notes after them.", "structure": {"cell": {"a": 3.286, "c": 9.816}, "sites": [["Mg", "1a", 0, 0, 0], ["Mg", "2g", 0, 0, 0.3278], ["Ag", "1d", 0.5, 0.5, 0.5], ["Au", "2h", 0.5, 0.5, 0.1657]], "relaxed_in": "r²SCAN", "starting_structure": "a calculated one from the Alexandria database"}, "values": {"sites": {"Mg1": {"Vzz_1e21_V_per_m2": 0.05, "asymmetry": 0.0, "isotope": "25Mg", "quadrupole_coupling_size_MHz": 0.25, "highest_NQR_line_MHz": 0.075}, "Mg2": {"Vzz_1e21_V_per_m2": -0.03}, "Ag": {"Vzz_1e21_V_per_m2": 0.74, "asymmetry": 0.0}, "Au": {"Vzz_1e21_V_per_m2": -1.99, "asymmetry": 0.0, "Vzz_axis": "along c", "isotope": "197Au", "quadrupole_coupling_size_MHz": 26.3, "highest_NQR_line_MHz": 13.1}}}, "ground_state": {"method": "r²SCAN", "program": "dft", "energy_above_hull_meV_per_atom": 11, "magnetic_order": "none"}, "notes_on_the_results": {"notes": ["At Au, a coarser mesh of k-points changes the gradient by 13%.", "By Löwdin's projections in the DFT code, Au's d orbitals hold 9.83 electrons, and dxy + dx²−y² − (dxz + dyz)/2 − dz² is 0.00, with z along the axis of Vzz. These counts move charge from anions to cations, so they compare only between sites with like neighbours, and to about 0.03 electron. A positive imbalance makes Vzz more positive, but uneven p orbitals, which aren't counted, often outweigh it.", "The gradient at Au is less sure than the known error says. Those of linear gold(I) were 11 to 38% too small, and those of square-planar gold(III) up to 1.9 mm/s off, most of all where the measured one is near zero.", "At Mg1, Mg2 and Ag, a coarser mesh of k-points may change the gradient by up to a quarter, or by 0.04 × 10²¹ V/m² where it is small.", "At Mg2 the asymmetry comes out as 0.00, and 25Mg's coupling and highest NQR line as 0.127 and 0.038 MHz. Only Vzz is given as a value, and it shows only that the gradient is near zero, since in a metal so small a one may be mostly the k-mesh's noise.", "The remaining notes are on the crystal's structure and ground state.", "The crystal lies 11 meV per atom above another structure of this formula, one from Alexandria in space group P-3m1."]}, "run_times": {"this_property": ["r²SCAN single point with electric field gradients (6 atoms, 3,888 k-points): 66 s on 4 vCPUs (Intel Xeon).", "r²SCAN single point with electric field gradients on a coarser k-mesh as a check (6 atoms, 1,800 k-points): 14 s on 4 vCPUs (Intel Xeon).", "r²SCAN single point (6 atoms, 864 k-points): 13 s on 4 vCPUs (AMD EPYC).", "Together these used 6.2 vCPU-minutes."]}}